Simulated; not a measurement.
{"formula": "PdCu2Zn5", "space_group": "I4/mmm", "property": "orbital make-up of the electronic states", "method": {"name": "r²SCAN, with Löwdin's projections of the states", "program": "our DFT code", "known_error": "In our tests on 61 crystals, our DFT code and VASP agreed within 0.05 eV on a centre and 1 point on a share nine times in ten, but another choice of orbitals often changes a share by 10 to 60% of itself, and typically moves a centre by 0.1 eV, or by 0.3 for an early metal's d and 0.7 for a metal's p."}, "notes": ["Our DFT code projects the states on free atoms' orbitals, made orthogonal by Löwdin's method, and our own script averages over energy, so counts and shares are approximate.", "A shell's centre is the mean energy of the middle 80% of its filled states, over all its element's atoms, and its marks are the means around their 10% and 90% points. Its count includes its share of the bonds, so a formally empty shell has one too.", "In our tests against measurement (in arXiv:1505.05245 and arXiv:2007.11150), r²SCAN put the d states of Zn and Cd 1.6 to 3.2 eV too high.", "Energies are from the Fermi level, and states are counted down to −12 eV, or −17 for Zn 3d. A shell may have gaps between its marks, so its centre is a mean and needn't be a level. Weight in a distant band can pull a mark far out, and the centre too.", "Densities of states are of both spins, and are converged to about 5%, except beside narrow peaks and in dips. Those at the Fermi level are averaged over about 0.1 eV, so beside a steep edge they take in its tail."], "caution": "Some of these results are doubtful; see the notes after them.", "structure": {"cell": {"a": 3.878, "c": 14.005}, "sites": [["Pd", "2a", 0, 0, 0], ["Cu", "4e", 0, 0, 0.2482], ["Zn", "2b", 0, 0, 0.5], ["Zn", "8g", 0, 0.5, 0.1322]], "relaxed_in": "r²SCAN", "starting_structure": "a calculated one from the Alexandria database"}, "values": {"filled_shells": {"Pd 4d": {"electrons_per_atom": 9.6, "centre_eV": -3.6, "lower_mark_eV": -5.7, "upper_mark_eV": -2.3}, "Cu 3d": {"electrons_per_atom": 9.8, "centre_eV": -3.48, "lower_mark_eV": -4.7, "upper_mark_eV": -2.7}, "Zn 3d": {"electrons_per_atom": 10.0, "centre_eV": -7.83, "lower_mark_eV": -8.4, "upper_mark_eV": -7.2}}, "states_at_the_fermi_level_per_eV_per_atom": 0.26, "mean_states_per_eV_per_atom_in_ranges_from_the_fermi_level": {"−1.5 to 0 eV": 0.29, "−0.3 to 0 eV": 0.27, "0 to 0.3 eV": 0.24, "0 to 1.5 eV": 0.21}, "shares_at_the_fermi_level_percent": {"Pd 4d": 9, "Cu 3d": 7, "Zn 3d": 2, "the rest": 83}, "states_at_the_fermi_level_per_eV_per_atom_of_its_element": {"Pd 4d": 0.18, "Cu 3d": 0.069, "Zn 3d": 0.006}}, "ground_state": {"method": "r²SCAN", "program": "our DFT code", "energy_above_hull_meV_per_atom": 15, "magnetic_order": "none"}, "notes_on_the_results": {"notes": ["Within 1.5 eV of the Fermi level the density of states, per eV and atom and averaged over about 0.1 eV, is highest (0.40) at −1.45 eV. Within 1.5 eV of the Fermi level it is lowest (0.18) at +1.40 eV.", "The rest of the states lies in shells that aren't named, such as most elements' outer s, or in no orbital, as between the atoms. At the Fermi level it is so large that the named shells are a poor description. Most metals' empty p shells aren't projected on, so their neighbours' counts and shares take in part of that weight."]}, "run_times": {"this_property": ["Our DFT code, r²SCAN single point with density of states (8 atoms, 10×10×10 k-mesh, 18×18×18 k-mesh for the density of states): 23 s on 16 vCPUs (AMD EPYC)."]}}